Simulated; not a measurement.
{"formula": "C2H4N2O4", "space_group": "P-1", "property": "effective masses", "method": {"name": "r²SCAN+rVV10 without spin–orbit coupling or phonons, as the bare bands' conductivity masses, averaged over each edge's carriers at 300 K", "program": "The DFT code and BoltzTraP2 26.3.1"}, "notes": ["A carrier's mass is the harmonic mean over directions.", "The distance to the next band is the least at one k-point, among the states within 0.1 eV of the edge.", "A density-of-states mass gives the effective density of states at 300 K, and can lie under the conductivity mass where a band isn't parabolic.", "Values are capped at 50 mₑ. A heavier mass is only rough, and the interpolation's noise can make it far too light.", "Coordinates of k are in the reciprocal axes of the conventional cell.", "The remaining notes are on the crystal's structure and ground state.", "In a crystal of molecules, the gap in r²SCAN+rVV10 was typically 35 to 45% narrower than by G₀W₀ in our tests."], "values": {"electron_mass_mₑ": 14, "electron_masses_by_direction_mₑ": {"at 6° from b": 5.9, "at 5° from the normal to the ab plane": 44, "at 6° from the normal to the bc plane": "over 50"}, "electron_density_of_states_mass_mₑ": 12, "effective_density_of_conduction_states_at_300_K_per_cm3": 1.1e+21, "conduction_bottom_at": "zone-boundary point k = (0.5, 0.5, 0.5)", "distance_to_the_next_conduction_band_eV": 0.01, "hole_mass_mₑ": 18, "hole_masses_by_direction_mₑ": {"at 2° from [1−10]": 7.4, "at 21° from [11−1]": "over 50", "at 6° from [111]": "over 50"}, "hole_density_of_states_mass_mₑ": 17, "effective_density_of_valence_states_at_300_K_per_cm3": 1.7e+21, "valence_top_at": "zone-boundary point k = (0.5, 0, −0.5)", "distance_to_the_next_valence_band_eV": 0.0}, "structure": {"cell": {"a": 7.41, "b": 7.492, "c": 8.301, "alpha": 80.45, "beta": 89.43, "gamma": 79.12}, "sites": [["C", "2i", 0.2171, 0.0618, 0.4154], ["C", "2i", 0.263, 0.1325, 0.1324], ["C", "2i", 0.2316, 0.6496, 0.1512], ["C", "2i", 0.282, 0.4968, 0.4247], ["H", "2i", 0.0951, 0.6134, 0.5882], ["H", "2i", 0.1148, 0.1772, 0.1191], ["H", "2i", 0.1476, 0.7788, 0.0943], ["H", "2i", 0.1971, 0.5361, 0.0992], ["H", "2i", 0.3314, 0.2495, 0.1258], ["H", "2i", 0.3157, 0.0489, 0.0409], ["H", "2i", 0.3768, 0.6545, 0.1391], ["H", "2i", 0.3997, 0.83, 0.5436], ["O", "2i", 0.0906, 0.1904, 0.4147], ["O", "2i", 0.1025, 0.055, 0.7351], ["O", "2i", 0.1699, 0.4306, 0.8382], ["O", "2i", 0.1827, 0.6316, 0.3213], ["O", "2i", 0.3106, 0.0139, 0.2883], ["O", "2i", 0.3111, 0.8095, 0.8097], ["O", "2i", 0.388, 0.2661, 0.7186], ["O", "2i", 0.4125, 0.3854, 0.3933], ["N", "2i", 0.2046, 0.5108, 0.5769], ["N", "2i", 0.2293, 0.9358, 0.709], ["N", "2i", 0.2593, 0.3937, 0.7197], ["N", "2i", 0.2925, 0.9364, 0.5519]], "relaxed_in": "r²SCAN+rVV10", "starting_structure": "a measured one from the Crystallography Open Database"}, "ground_state": {"method": "r²SCAN+rVV10", "program": "dft", "energy_above_hull_meV_per_atom": 475, "magnetic_order": "none"}, "notes_on_the_results": {"notes": ["Electrons, whose edge lies at the zone-boundary point k = (0.5, 0.5, 0.5): 5.91 mₑ at 6° from b, 44.3 at 5° from the normal to the ab plane and 52 at 6° from the normal to the bc plane, with a harmonic mean of 14.2. Their density-of-states mass, with all bands and valleys, is 12.2 mₑ. At the edge's own wavevector, the next band lies 0.06 eV higher. Among the states within 0.1 eV of the edge, that vertical distance falls to about 0.01 eV.", "Holes, whose edge lies at the zone-boundary point k = (0.5, 0, −0.5): 7.37 mₑ at 2° from [1−10], 51 at 21° from [11−1] and 82 at 6° from [111], with a harmonic mean of 17.9. Their density-of-states mass, with all bands and valleys, is 16.7 mₑ. At the edge's own wavevector, the next band lies 0.07 eV lower. Among the states within 0.1 eV of the edge, that vertical distance falls to zero.", "The remaining notes are on the crystal's structure and ground state.", "Its volume ends 6% smaller than in the measured structure from which it began. The calculation leaves out thermal and zero-point expansion."], "on_the_method": {"known_error": "We have no test on crystals of molecules or on bands as narrow as its electrons' and holes', whose masses depend strongly on the functional, and whose real carriers often hop as small polarons."}}, "run_times": {"this_property": ["r²SCAN+rVV10 single point with band energies, 5 runs (48 atoms, 3×3×3 k-mesh): from 7 s (bands at 2 k-points) to 33 s (bands at 320 k-points) on 16 vCPUs, summing to 98 s.", "BoltzTraP2, band interpolation and Boltzmann transport (48 atoms, 13 bands, 337 irreducible k-points): 4 s on 4 vCPUs (Intel Xeon).", "Together these used 26 vCPU-minutes."]}}